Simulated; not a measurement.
{"material": "Si₀.₁₂₅Ge₀.₈₇₅/Ge on Ge₀.₉₀₆₂₅Sn₀.₀₉₃₇₅(001)", "family": "junctions of silicon, germanium and tin", "design": {"substrate": "Ge0.90625Sn0.09375", "face": "001", "first": "Si0.125Ge0.875", "second": "Ge"}, "junction": "Si₀.₁₂₅Ge₀.₈₇₅/Ge on Ge₀.₉₀₆₂₅Sn₀.₀₉₃₇₅(001)", "substrate": "Ge0.90625Sn0.09375", "face": "001", "method": "VASP. Each layer is strained to the substrate's lattice and relaxed in r²SCAN+rVV10. Its band edges are HSE06's, plus the shift that spin–orbit coupling gives the valence edge in r²SCAN. A superlattice of the two, relaxed in r²SCAN, lines them up. An alloy's conduction edge is the centre of its lowest unfolded valley. Its valence edge comes from the centre of its cell's three top levels, split again by the standard three-band formula, with its parents' calculated splitting under this strain and the cell's own strength of spin–orbit coupling.", "check_against_measurements": {"summary": "Against 19 measured junctions on (001), the barrier for holes missed by 0.10 eV on average, which passed narrowly. Most were measured by only one laboratory each, 17 have pure silicon as one side, and only three differ in tin, by up to 10%. The four barriers for electrons all join silicon to alloys with at most 35% germanium, so those in germanium-rich or tin alloys are unchecked, as are junctions of germanium with its tin alloys, the (110) face and the gaps.", "properties": {"barrier for holes": {"bar": "met", "least_change_taken_as_resolved": "0.2 eV"}, "barrier for electrons": {"bar": "missed, with only four measured junctions against the six needed, though those were 0.05 eV off on average", "least_change_taken_as_resolved": "0.2 eV"}}}, "limits": "The atoms are at rest and the interfaces abrupt. Each layer is taken as coherent and uniform, whether or not it could be grown so. This method's gaps are mostly too small, by up to about 0.3 eV in cubic III–V compounds, 0.5 in cubic II–VI ones and 0.9 in ZnO, so it can close a narrow gap that is really open. Against the centre of the top levels in cells of 256 atoms, in r²SCAN without spin–orbit coupling, an alloy's valence edge was mostly within 0.04 eV, but up to 0.12 too low in alloys of very unlike anions, whose highest, partly localised level lay up to 0.18 above it. The small cell also mixes the valleys, so the conduction edge can lie 0.3 eV above the cell's lowest level, and is then uncertain by about 0.1.", "definition": "A barrier is the step in energy that a carrier meets in passing from the first layer into the second, as the mean of the superlattice's two interfaces. For electrons it is the second layer's conduction edge less the first's, and for holes the first layer's valence edge less the second's.", "barriers_eV": {"HSE06": {"electrons": -0.055, "holes": -0.051}, "HSE06 with spin–orbit coupling": {"electrons": -0.055, "holes": -0.066}}, "alignment_as_calculated": "of type I, with both carriers in the second layer, though its smaller barrier is near enough to zero for the method's error to change the type", "first_layer": {"material": "Si0.125Ge0.875", "cell": "one special quasirandom structure of 32 atoms", "unstrained_a_by_Vegards_law_A": 5.623, "mean_strain_in_plane_percent": 1.96, "strain_along_growth_axis_percent": -1.55, "mean_tensile_stress_in_plane_GPa": 2.7, "mean_bond_lengths_A": {"Ge–Ge": 2.464, "Si–Ge": 2.426, "Si–Si": 2.389}, "band_gap_eV": {"HSE06": 0.665, "HSE06 with spin–orbit coupling": 0.627}, "HSE06_valleys_above_conduction_edge_eV": {"L": [0.02, 0.0, 0.0, 0.0], "Δ": [0.34, 0.33, 0.01], "Γ": [0.18], "X": [0.47, 0.45, 0.2]}, "splitting_of_top_two_valence_bands_from_its_parents_under_this_strain_eV": 0.211, "small_cells_own_highest_level_above_the_valence_edge_eV": 0.005, "structure_before_relaxing": {"cell_A": [[8.108, 0.0, 0.0], [0.0, 8.108, 0.0], [0.0, 0.0, 11.043]], "symbols": ["Si", "Si", "Ge", "Ge", "Ge", "Ge", "Ge", "Ge", "Ge", "Ge", "Ge", "Ge", "Ge", "Ge", "Ge", "Ge", "Ge", "Ge", "Ge", "Si", "Ge", "Ge", "Ge", "Si", "Ge", "Ge", "Ge", "Ge", "Ge", "Ge", "Ge", "Ge"], "positions_A": [[0.0, 0.0, 0.69], [2.027, 0.0, 2.071], [2.027, 2.027, 3.451], [0.0, 2.027, 4.831], [0.0, 0.0, 6.212], [2.027, 0.0, 7.592], [2.027, 2.027, 8.972], [0.0, 2.027, 10.353], [0.0, 4.054, 0.69], [2.027, 4.054, 2.071], [2.027, 6.081, 3.451], [0.0, 6.081, 4.831], [0.0, 4.054, 6.212], [2.027, 4.054, 7.592], [2.027, 6.081, 8.972], [0.0, 6.081, 10.353], [4.054, 0.0, 0.69], [6.081, 0.0, 2.071], [6.081, 2.027, 3.451], [4.054, 2.027, 4.831], [4.054, 0.0, 6.212], [6.081, 0.0, 7.592], [6.081, 2.027, 8.972], [4.054, 2.027, 10.353], [4.054, 4.054, 0.69], [6.081, 4.054, 2.071], [6.081, 6.081, 3.451], [4.054, 6.081, 4.831], [4.054, 4.054, 6.212], [6.081, 4.054, 7.592], [6.081, 6.081, 8.972], [4.054, 6.081, 10.353]]}, "structure_after_relaxing": {"cell_A": [[8.108, 0.0, 0.0], [0.0, 8.108, 0.0], [0.0, 0.0, 11.072]], "symbols": ["Si", "Si", "Ge", "Ge", "Ge", "Ge", "Ge", "Ge", "Ge", "Ge", "Ge", "Ge", "Ge", "Ge", "Ge", "Ge", "Ge", "Ge", "Ge", "Si", "Ge", "Ge", "Ge", "Si", "Ge", "Ge", "Ge", "Ge", "Ge", "Ge", "Ge", "Ge"], "positions_A": [[0.027, 0.006, 0.72], [2.008, 0.009, 2.054], [2.049, 1.995, 3.453], [0.004, 2.023, 4.839], [-0.0, 0.005, 6.235], [2.036, 0.008, 7.611], [2.051, 2.022, 9.025], [0.005, 1.996, 10.41], [0.001, 4.05, 0.699], [2.035, 4.046, 2.076], [2.027, 6.113, 3.424], [0.004, 6.085, 4.838], [0.004, 4.049, 6.229], [2.031, 4.045, 7.618], [2.028, 6.084, 8.995], [0.006, 6.113, 10.409], [4.026, 0.027, 0.691], [6.1, 0.009, 2.054], [6.057, 2.022, 3.477], [4.049, 2.018, 4.83], [4.054, 0.027, 6.204], [6.072, 0.008, 7.612], [6.058, 2.018, 9.031], [4.05, 2.022, 10.386], [4.053, 4.026, 0.669], [6.073, 4.045, 2.076], [6.08, 6.086, 3.446], [4.049, 6.089, 4.829], [4.049, 4.026, 6.198], [6.076, 4.045, 7.619], [6.081, 6.089, 9.002], [4.05, 6.085, 10.385]]}}, "second_layer": {"material": "Ge", "cell": "four atoms", "unstrained_a_by_Vegards_law_A": 5.65, "mean_strain_in_plane_percent": 1.47, "strain_along_growth_axis_percent": -1.0, "mean_tensile_stress_in_plane_GPa": 1.9, "mean_bond_lengths_A": {"Ge–Ge": 2.462}, "band_gap_eV": {"HSE06": 0.558, "HSE06 with spin–orbit coupling": 0.506}, "HSE06_valleys_above_conduction_edge_eV": {"Γ": [-0.0], "L": [0.04, 0.04, 0.04, 0.04], "Δ": [0.46, 0.46, 0.23], "X": [0.65, 0.65, 0.45]}, "r2SCAN_splitting_of_top_two_valence_bands_eV": 0.152, "structure_before_relaxing": {"cell_A": [[4.054, 0.0, 0.0], [0.0, 4.054, 0.0], [0.0, 0.0, 5.573]], "symbols": ["Ge", "Ge", "Ge", "Ge"], "positions_A": [[0.0, 0.0, 0.697], [2.027, 0.0, 2.09], [2.027, 2.027, 3.483], [0.0, 2.027, 4.876]]}, "structure_after_relaxing": {"cell_A": [[4.054, 0.0, 0.0], [0.0, 4.054, 0.0], [0.0, 0.0, 5.593]], "symbols": ["Ge", "Ge", "Ge", "Ge"], "positions_A": [[0.0, -0.0, 0.699], [2.027, 0.0, 2.098], [2.027, 2.027, 3.496], [-0.0, 2.027, 4.894]]}}, "superlattice_before_relaxing": {"cell_A": [[8.108, 0.0, 0.0], [0.0, 8.108, 0.0], [0.0, 0.0, 33.388]], "symbols": ["Si", "Si", "Ge", "Ge", "Ge", "Ge", "Ge", "Ge", "Ge", "Ge", "Ge", "Ge", "Ge", "Ge", "Ge", "Ge", "Ge", "Ge", "Ge", "Si", "Ge", "Ge", "Ge", "Si", "Ge", "Ge", "Ge", "Ge", "Ge", "Ge", "Ge", "Ge", "Si", "Si", "Ge", "Ge", "Ge", "Ge", "Ge", "Ge", "Ge", "Ge", "Ge", "Si", "Ge", "Ge", "Ge", "Ge", "Ge", "Ge", "Ge", "Ge", "Ge", "Ge", "Ge", "Ge", "Ge", "Ge", "Ge", "Ge", "Ge", "Ge", "Ge", "Ge", "Ge", "Ge", "Ge", "Ge", "Ge", "Ge", "Ge", "Ge", "Ge", "Ge", "Ge", "Ge", "Ge", "Ge", "Ge", "Ge", "Ge", "Ge", "Ge", "Ge", "Ge", "Ge", "Ge", "Ge", "Ge", "Ge", "Ge", "Ge", "Ge", "Ge", "Ge", "Ge"], "positions_A": [[0.027, 0.006, 0.72], [2.008, 0.009, 2.054], [2.049, 1.995, 3.453], [0.004, 2.023, 4.839], [8.107, 0.005, 6.235], [2.036, 0.008, 7.611], [2.051, 2.022, 9.025], [0.005, 1.996, 10.41], [0.001, 4.05, 0.699], [2.035, 4.046, 2.076], [2.027, 6.113, 3.424], [0.004, 6.085, 4.838], [0.004, 4.049, 6.229], [2.031, 4.045, 7.618], [2.028, 6.084, 8.995], [0.006, 6.113, 10.409], [4.026, 0.027, 0.691], [6.1, 0.009, 2.054], [6.057, 2.022, 3.477], [4.049, 2.018, 4.83], [4.054, 0.027, 6.204], [6.072, 0.008, 7.612], [6.058, 2.018, 9.031], [4.05, 2.022, 10.386], [4.053, 4.026, 0.669], [6.073, 4.045, 2.076], [6.08, 6.086, 3.446], [4.049, 6.089, 4.829], [4.049, 4.026, 6.198], [6.076, 4.045, 7.619], [6.081, 6.089, 9.002], [4.05, 6.085, 10.385], [0.027, 0.006, 11.792], [2.008, 0.009, 13.126], [2.049, 1.995, 14.525], [0.004, 2.023, 15.911], [0.001, 4.05, 11.771], [2.035, 4.046, 13.148], [2.027, 6.113, 14.496], [0.004, 6.085, 15.909], [4.026, 0.027, 11.763], [6.1, 0.009, 13.126], [6.057, 2.022, 14.549], [4.049, 2.018, 15.902], [4.053, 4.026, 11.741], [6.073, 4.045, 13.148], [6.08, 6.086, 14.518], [4.049, 6.089, 15.901], [0.0, 0.0, 17.307], [2.027, 0.0, 18.705], [2.027, 2.027, 20.103], [0.0, 2.027, 21.502], [0.0, 0.0, 22.9], [2.027, 0.0, 24.298], [2.027, 2.027, 25.697], [0.0, 2.027, 27.095], [0.0, 0.0, 28.493], [2.027, 0.0, 29.892], [2.027, 2.027, 31.29], [0.0, 2.027, 32.688], [0.0, 4.054, 17.307], [2.027, 4.054, 18.705], [2.027, 6.081, 20.103], [0.0, 6.081, 21.502], [0.0, 4.054, 22.9], [2.027, 4.054, 24.298], [2.027, 6.081, 25.697], [0.0, 6.081, 27.095], [0.0, 4.054, 28.493], [2.027, 4.054, 29.892], [2.027, 6.081, 31.29], [0.0, 6.081, 32.688], [4.054, 0.0, 17.307], [6.081, 0.0, 18.705], [6.081, 2.027, 20.103], [4.054, 2.027, 21.502], [4.054, 0.0, 22.9], [6.081, 0.0, 24.298], [6.081, 2.027, 25.697], [4.054, 2.027, 27.095], [4.054, 0.0, 28.493], [6.081, 0.0, 29.892], [6.081, 2.027, 31.29], [4.054, 2.027, 32.688], [4.054, 4.054, 17.307], [6.081, 4.054, 18.705], [6.081, 6.081, 20.103], [4.054, 6.081, 21.502], [4.054, 4.054, 22.9], [6.081, 4.054, 24.298], [6.081, 6.081, 25.697], [4.054, 6.081, 27.095], [4.054, 4.054, 28.493], [6.081, 4.054, 29.892], [6.081, 6.081, 31.29], [4.054, 6.081, 32.688]]}, "superlattice_after_relaxing": {"cell_A": [[8.108, 0.0, 0.0], [0.0, 8.108, 0.0], [0.0, 0.0, 33.388]], "symbols": ["Si", "Si", "Ge", "Ge", "Ge", "Ge", "Ge", "Ge", "Ge", "Ge", "Ge", "Ge", "Ge", "Ge", "Ge", "Ge", "Ge", "Ge", "Ge", "Si", "Ge", "Ge", "Ge", "Si", "Ge", "Ge", "Ge", "Ge", "Ge", "Ge", "Ge", "Ge", "Si", "Si", "Ge", "Ge", "Ge", "Ge", "Ge", "Ge", "Ge", "Ge", "Ge", "Si", "Ge", "Ge", "Ge", "Ge", "Ge", "Ge", "Ge", "Ge", "Ge", "Ge", "Ge", "Ge", "Ge", "Ge", "Ge", "Ge", "Ge", "Ge", "Ge", "Ge", "Ge", "Ge", "Ge", "Ge", "Ge", "Ge", "Ge", "Ge", "Ge", "Ge", "Ge", "Ge", "Ge", "Ge", "Ge", "Ge", "Ge", "Ge", "Ge", "Ge", "Ge", "Ge", "Ge", "Ge", "Ge", "Ge", "Ge", "Ge", "Ge", "Ge", "Ge", "Ge"], "positions_A": [[0.029, 0.007, 0.709], [2.004, 0.006, 2.052], [2.051, 1.995, 3.447], [0.004, 2.023, 4.834], [8.107, 0.008, 6.237], [2.037, 0.01, 7.613], [2.052, 2.023, 9.028], [0.005, 1.996, 10.413], [0.001, 4.047, 0.684], [2.031, 4.05, 2.072], [2.02, 6.114, 3.425], [0.004, 6.085, 4.845], [0.004, 4.047, 6.23], [2.032, 4.044, 7.618], [2.029, 6.084, 8.997], [0.005, 6.113, 10.412], [4.025, -0.001, 0.699], [6.105, 0.005, 2.05], [6.056, 2.022, 3.469], [4.049, 2.018, 4.826], [4.054, 0.028, 6.201], [6.071, 0.01, 7.614], [6.056, 2.019, 9.035], [4.05, 2.022, 10.39], [4.053, 4.055, 0.673], [6.077, 4.049, 2.071], [6.087, 6.086, 3.448], [4.05, 6.089, 4.825], [4.05, 4.025, 6.195], [6.075, 4.044, 7.619], [6.08, 6.089, 9.004], [4.05, 6.085, 10.389], [0.027, 0.006, 11.796], [2.008, 0.01, 13.128], [2.049, 1.992, 14.532], [0.005, 2.021, 15.924], [0.0, 4.05, 11.777], [2.035, 4.046, 13.155], [2.028, 6.116, 14.498], [0.005, 6.087, 15.91], [4.026, 0.029, 11.766], [6.1, 0.01, 13.13], [6.057, 2.02, 14.559], [4.047, 2.014, 15.911], [4.053, 4.025, 11.746], [6.072, 4.045, 13.156], [6.078, 6.088, 14.524], [4.047, 6.094, 15.91], [-0.0, -0.002, 17.319], [2.031, 0.004, 18.706], [2.027, 2.028, 20.105], [-0.001, 2.029, 21.5], [-0.001, -0.003, 22.894], [2.027, -0.001, 24.297], [2.027, 2.028, 25.696], [-0.001, 2.028, 27.093], [-0.0, -0.001, 28.487], [2.025, -0.001, 29.884], [2.022, 2.021, 31.286], [0.007, 1.993, 32.704], [0.007, 4.056, 17.306], [2.034, 4.049, 18.699], [2.034, 6.079, 20.096], [-0.001, 6.078, 21.488], [-0.0, 4.056, 22.896], [2.027, 4.054, 24.296], [2.028, 6.079, 25.697], [-0.001, 6.079, 27.093], [-0.003, 4.054, 28.494], [2.019, 4.055, 29.897], [2.02, 6.086, 31.29], [0.007, 6.116, 32.717], [4.053, 0.029, 17.296], [6.075, 0.004, 18.704], [6.08, 2.031, 20.1], [4.054, 2.028, 21.501], [4.054, -0.0, 22.898], [6.08, -0.001, 24.296], [6.081, 2.028, 25.694], [4.055, 2.03, 27.098], [4.055, -0.001, 28.491], [6.083, -0.001, 29.886], [6.087, 2.014, 31.297], [4.049, 2.02, 32.678], [4.046, 4.025, 17.27], [6.073, 4.049, 18.685], [6.072, 6.077, 20.091], [4.054, 6.079, 21.501], [4.054, 4.054, 22.899], [6.081, 4.054, 24.295], [6.08, 6.079, 25.695], [4.055, 6.077, 27.097], [4.057, 4.054, 28.508], [6.089, 4.055, 29.911], [6.09, 6.093, 31.302], [4.049, 6.087, 32.678]]}, "run_times": ["r²SCAN+rVV10 relaxation of a strained layer in VASP, 2 runs (4 to 32 atoms): 159 to 1,833 s each on 16 vCPUs (AMD EPYC, Intel Xeon).", "r²SCAN and HSE06 levels of a strained layer in VASP, 2 runs (4 to 32 atoms): 297 to 3,393 s each on 16 vCPUs (AMD EPYC, Intel Xeon).", "r²SCAN levels of a strained layer, without and with spin–orbit coupling, in VASP, 2 runs (4 to 32 atoms): 66 to 906 s each on 16 vCPUs (AMD EPYC, Intel Xeon).", "r²SCAN relaxation of the superlattice in VASP (96 atoms): 1,214 s on 60 vCPUs (Intel Xeon)."]}